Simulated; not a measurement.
{"formula": "SrLa5F17", "space_group": "P1", "property": "effective masses", "method": {"name": "r²SCAN without spin–orbit coupling or phonons, as the bare bands' conductivity masses, averaged over each edge's carriers at 300 K", "program": "The DFT code and BoltzTraP2 26.3.1"}, "notes": ["A carrier's mass is the harmonic mean over directions.", "The distance to the next band is the least at one k-point, among the states within 0.1 eV of the edge.", "A density-of-states mass gives the effective density of states at 300 K, and can lie under the conductivity mass where a band isn't parabolic.", "Values are capped at 50 mₑ. A heavier mass is only rough, and the interpolation's noise can make it far too light.", "Coordinates of k are in the reciprocal axes of the conventional cell.", "The remaining notes are on the crystal's structure and ground state.", "The gap of a halide in r²SCAN is typically 25 to 35% too narrow, by our tests."], "caution": "Some of these results are doubtful; see the notes after them.", "values": {"electron_mass_mₑ": "over 50", "electron_masses_by_direction_mₑ": {"along c": "over 50", "at 8° from [1−10]": "over 50", "at 9° from [110]": "over 50"}, "electron_density_of_states_mass_mₑ": 36, "effective_density_of_conduction_states_at_300_K_per_cm3": 5.4e+21, "conduction_bottom_at": "zone-boundary point k = (0, 0.5, 0)", "distance_to_the_next_conduction_band_eV": 0.02, "hole_mass_mₑ": 4.5, "hole_masses_by_direction_mₑ": {"at 2° from c": 1.9, "at 12° from b": 14, "at 12° from the normal to the bc plane": 19}, "hole_density_of_states_mass_mₑ": 5.8, "effective_density_of_valence_states_at_300_K_per_cm3": 3.5e+20, "valence_top_at": "Γ", "distance_to_the_next_valence_band_eV": 0.0}, "structure": {"cell": {"a": 7.118, "b": 7.215, "c": 7.342, "alpha": 89.28, "beta": 89.6, "gamma": 60.61}, "sites": [["Sr", "1a", 0.0011, 0.009, -0.0025], ["La", "1a", 0.3438, 0.3278, 0.0323], ["La", "1a", 0.3442, 0.0101, 0.5267], ["La", "1a", 0.6478, 0.3584, 0.5311], ["La", "1a", 0.6794, 0.6729, 0.0323], ["La", "1a", 0.9943, 0.6639, 0.5312], ["F", "1a", 0.0257, 1.0074, 0.6452], ["F", "1a", 0.0276, 0.6378, 0.2016], ["F", "1a", 0.2601, 1.0301, 0.2131], ["F", "1a", 0.299, 0.3774, 0.6947], ["F", "1a", 0.3167, 0.6861, 0.4738], ["F", "1a", 0.3693, 0.3096, 0.3607], ["F", "1a", 0.3497, 0.6587, 0.9999], ["F", "1a", 0.383, 0.0038, 0.8597], ["F", "1a", 0.6571, 0.646, 0.6958], ["F", "1a", 0.6643, 0.0032, 0.1074], ["F", "1a", 0.7062, 0.3468, 0.2072], ["F", "1a", 0.6618, 0.2883, 0.8516], ["F", "1a", 0.6568, 0.7094, 0.3614], ["F", "1a", 0.6809, 0.009, 0.5483], ["F", "1a", 0.9437, 0.7316, 0.8485], ["F", "1a", 0.9955, 0.3384, 0.4886], ["F", "1a", 1.0035, 0.3519, -0.0401]], "relaxed_in": "r²SCAN", "starting_structure": "a calculated one from the Materials Project"}, "ground_state": {"method": "r²SCAN", "program": "dft", "energy_above_hull_meV_per_atom": 28, "magnetic_order": "none"}, "notes_on_the_results": {"notes": ["The conduction band comes within 0.02 eV of its bottom at Γ too.", "Electrons, whose edge lies at the zone-boundary point k = (0, 0.5, 0): 110 mₑ along c, 360 at 8° from [1−10] and 470 at 9° from [110], with a harmonic mean of 220. Their band comes within 0.02 eV of that edge at Γ, where the gap counts as direct. Their density-of-states mass, with all bands and valleys, is 36.0 mₑ. At the edge's own wavevector, the next band lies 0.04 eV higher. Among the states within 0.1 eV of the edge, that vertical distance falls to about 0.02 eV.", "The remaining notes are on the crystal's structure and ground state.", "The crystal's relaxation moved far from the starting structure."], "on_the_method": {"known_error": "We have no test on bands as narrow as its electrons' and holes', whose masses depend strongly on the functional, and whose real carriers often hop as small polarons."}}, "run_times": {"this_property": ["r²SCAN single point with band energies, 5 runs (23 atoms, 48 k-points): from 36 s (bands at 92 k-points) to 69 s (bands at 320 k-points) on 16 vCPUs (AMD EPYC), summing to 4.7 min.", "BoltzTraP2, band interpolation and Boltzmann transport (23 atoms, 39 bands, 618 irreducible k-points): 17 s on 4 vCPUs (Intel Xeon).", "Together these used 76 vCPU-minutes."]}}